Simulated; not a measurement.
{"formula": "Ba6TeSe5", "space_group": "C2/m", "property": "effective masses", "method": {"name": "r²SCAN+rVV10 without spin–orbit coupling or phonons, as the bare bands' conductivity masses, averaged over each edge's carriers at 300 K", "program": "The DFT code and BoltzTraP2 26.3.1", "known_error": "In our tests against HSE06 with spin–orbit coupling, r²SCAN's mean masses were 8% off for the electrons of 12 semiconductors and 13% off for the holes of nine, which were mostly too light."}, "notes": ["A carrier's mass is the harmonic mean over directions.", "The distance to the next band is the least at one k-point, among the states within 0.1 eV of the edge.", "Spin–orbit coupling on its heavy atoms can change the masses markedly.", "Coordinates of k are in the reciprocal axes of the conventional cell.", "The remaining notes are on the crystal's structure and ground state.", "The gap in r²SCAN+rVV10 is typically 20 to 30% too narrow, by our tests.", "With spin–orbit coupling a gap in r²SCAN+rVV10 is usually too narrow, so it needn't be nearer the real one than the gap without."], "structure": {"cell": {"a": 8.182, "b": 14.168, "c": 8.178, "beta": 109.5}, "sites": [["Ba", "4i", 0.2577, 0, 0.7442], ["Ba", "8j", 0.2435, 0.3284, 0.7458], ["Te", "2a", 0, 0, 0], ["Se", "2d", 0, 0.5, 0.5], ["Se", "4g", 0, 0.3331, 0], ["Se", "4h", 0, 0.1647, 0.5]], "relaxed_in": "r²SCAN+rVV10", "starting_structure": "a calculated one from the Alexandria database"}, "values": {"electron_mass_mₑ": 0.42, "electron_masses_by_direction_mₑ": {"at 12° from [10−1]": 0.41, "across that direction": 0.42}, "electron_density_of_states_mass_mₑ": 1.0, "effective_density_of_conduction_states_at_300_K_per_cm3": 2.6e+19, "conduction_bottom_at": "zone-boundary point k = (0.5, 0.5, −0.5)", "distance_to_the_next_conduction_band_eV": 0.4, "hole_mass_mₑ": 0.85, "hole_masses_by_direction_mₑ": {"at 9° from [10−1]": 0.81, "along b": 0.87, "at 9° from [101]": 0.88}, "hole_density_of_states_mass_mₑ": 1.7, "effective_density_of_valence_states_at_300_K_per_cm3": 5.7e+19, "valence_top_at": "Γ", "distance_to_the_next_valence_band_eV": 0.0}, "ground_state": {"method": "r²SCAN+rVV10", "program": "dft", "energy_above_hull_meV_per_atom": 11, "magnetic_order": "none"}, "run_times": {"this_property": ["r²SCAN+rVV10 single point with band energies, 6 runs (12 atoms, 3×3×3 k-mesh): from 8 s (bands at 39 k-points) to 32 s (bands at 259 k-points) on 16 vCPUs (AMD EPYC), summing to 2.6 min.", "BoltzTraP2, band interpolation and Boltzmann transport (12 atoms, 8 bands, 783 irreducible k-points): 30 s on 4 vCPUs (Intel Xeon).", "Together these used 43 vCPU-minutes."]}}